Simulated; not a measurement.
{"formula": "Sc2Mg2Au3", "space_group": "R-3m", "property": "orbital make-up of the electronic states", "method": {"name": "r²SCAN, with Löwdin's projections of the states", "program": "our DFT code", "known_error": "In our tests on 61 crystals, our DFT code and VASP agreed within 0.05 eV on a centre and 1 point on a share nine times in ten, but another choice of orbitals often changes a share by 10 to 60% of itself, and typically moves a centre by 0.1 eV, or by 0.3 for an early metal's d and 0.7 for a metal's p."}, "notes": ["Our DFT code projects the states on free atoms' orbitals, made orthogonal by Löwdin's method, and our own script averages over energy, so counts and shares are approximate.", "A shell's centre is the mean energy of the middle 80% of its filled states, over all its element's atoms, and its marks are the means around their 10% and 90% points. Its count includes its share of the bonds, so a formally empty shell has one too.", "Energies are from the Fermi level, and states are counted down to −12 eV, or −17 for Sc 3d. A shell may have gaps between its marks, so its centre is a mean and needn't be a level. Weight in a distant band can pull a mark far out, and the centre too.", "Densities of states are of both spins, and are converged to about 5%, except beside narrow peaks and in dips. Those at the Fermi level are averaged over about 0.1 eV, so beside a steep edge they take in its tail.", "The d shell of Sc is wide enough to take in part of the neighbours' states, so its weight in the filled states and at the Fermi level can be too high.", "These states are calculated without spin–orbit coupling, which would split Au 5d."], "caution": "Some of these results are doubtful; see the notes after them.", "values": {"filled_shells": {"Sc 3d": {"electrons_per_atom": 1.9, "centre_eV": -2.04, "lower_mark_eV": -5.5, "upper_mark_eV": -0.2}, "Au 5d": {"electrons_per_atom": 9.7, "centre_eV": -5.16, "lower_mark_eV": -5.8, "upper_mark_eV": -4.3}}, "states_at_the_fermi_level_per_eV_per_atom": 0.58, "mean_states_per_eV_per_atom_in_ranges_from_the_fermi_level": {"−1.5 to 0 eV": 0.48, "−0.3 to 0 eV": 0.68, "0 to 0.3 eV": 0.43, "0 to 1.5 eV": 0.7}, "shares_at_the_fermi_level_percent": {"Sc 3d": 53, "Au 5d": 4, "the rest": 43}, "states_at_the_fermi_level_per_eV_per_atom_of_its_element": {"Sc 3d": 1.08, "Au 5d": 0.057}}, "structure": {"cell": {"a": 4.604, "c": 23.401}, "sites": [["Sc", "6c", 0, 0, 0.1232], ["Mg", "6c", 0, 0, 0.3718], ["Au", "3a", 0, 0, 0], ["Au", "6c", 0, 0, 0.2434]], "relaxed_in": "r²SCAN", "starting_structure": "a calculated one from the Alexandria database"}, "ground_state": {"method": "r²SCAN", "program": "our DFT code", "energy_above_hull_meV_per_atom": 94, "magnetic_order": "none"}, "notes_on_the_results": {"notes": ["Within 1.5 eV of the Fermi level the density of states, per eV and atom and averaged over about 0.1 eV, is highest (1.31) at +1.45 eV. Within 1.5 eV of the Fermi level it is lowest (0.23) at +0.35 eV.", "The rest of the states lies in shells that aren't named, such as most elements' outer s, or in no orbital, as between the atoms. At the Fermi level it is so large that the named shells are a poor description. Most metals' empty p shells aren't projected on, so their neighbours' counts and shares take in part of that weight."]}, "run_times": {"this_property": ["Our DFT code, r²SCAN single point with density of states (7 atoms, 9×9×9 k-mesh, 17×17×17 k-mesh for the density of states): 33 s on 16 vCPUs (Intel Xeon)."]}}